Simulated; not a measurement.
{"formula": "Sr2Zn2Sb3", "space_group": "C2/m", "property": "Bader charges", "method": {"name": "r²SCAN+rVV10, with Bader's analysis of the density", "program": "our DFT code", "known_error": "In our tests on over 100 crystals, our DFT code's and VASP's mean charges of an element differed by 0.01 e in the median, and by about 0.3 e at most, in perchlorates, where our DFT code's match a calculation with all the electrons."}, "notes": ["Sites are numbered by element in the order of the structure's list, and are given only where an element's atoms differ by 0.05 e or more.", "A Bader charge is not an oxidation state: in a salt it's usually smaller, and in an alloy it also counts how the atoms share the space.", "Our own script averages the atoms' charges, and gives any maximum of the density on a bond between two like atoms of a non-metal or metalloid to those atoms.", "The values leave out spin–orbit coupling.", "The remaining notes are on the crystal's structure and ground state.", "The ground state's two gaps alone don't show whether spin–orbit coupling has inverted the bands."], "caution": "The crystal's structure or ground state is in some doubt; see the notes after the results.", "structure": {"cell": {"a": 17.222, "b": 4.567, "c": 12.651, "beta": 126.65}, "sites": [["Sr", "4i", 0.1003, 0, 0.4426], ["Sr", "4i", 0.2384, 0, 0.8426], ["Zn", "4i", 0.0924, 0, 0.154], ["Zn", "4i", 0.4611, 0, 0.1914], ["Sb", "4i", 0.1068, 0, 0.9535], ["Sb", "4i", 0.3453, 0, 0.6989], ["Sb", "4i", 0.4162, 0, 0.3673]], "relaxed_in": "r²SCAN+rVV10", "starting_structure": "a calculated one, made by putting other elements into a structure from the Materials Project or the Crystallography Open Database and relaxing it with the learned potential PET-OMat"}, "values": {"mean_charges_e": {"Sr": 1.4, "Zn": 0.28, "Sb": -1.12}, "charges_of_unlike_sites_e": {"Zn1": 0.32, "Zn2": 0.24}, "mean_basin_volumes_Å3": {"Sr": 20.2, "Zn": 18.3, "Sb": 40.8}}, "ground_state": {"method": "r²SCAN+rVV10", "program": "our DFT code", "energy_above_hull_meV_per_atom": 0, "magnetic_order": "none"}, "notes_on_the_results": {"notes": ["The remaining notes are on the crystal's structure and ground state.", "In r²SCAN+rVV10, a gap as narrow as this crystal's is often half the real one, or less."]}, "run_times": {"this_property": ["Our DFT code, r²SCAN+rVV10 single point with Bader charges (14 atoms, 108 k-points): 21 s on 16 vCPUs (AMD EPYC)."]}}